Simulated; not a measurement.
{"material": "amorphous SiO₂/largely crystalline HfO₂ with an oxide layer of 50% Hg and 50% Ta", "family": "dipole layers between amorphous silica and largely crystalline hafnia", "design": {"dopant": "Hg", "codopant": "Ta", "share": 50}, "added_cations_1e14_per_cm2": {"Hg": 3.63, "Ta": 3.63}, "method": "Learned potentials made this structure. NEP89 quenched the two films, and PET-MAD relaxed them, and then, with every mass set to 25 u, melted the middle of the stack at 5000 K, held it at 3200 K for 4.5 ps, cooled it to 1400 K in 9 ps and then to 100 K, and relaxed it. r²SCAN at 500 eV (PAW, Γ point, dipole correction) then relaxed it for up to 12 steps, towards 0.12 eV/Å. Atoms tagged 0 stayed where the potentials put them, and those tagged 2 moved as one body. The undoped stacks' and crystalline oxides' values were calculated beforehand in the DFT code, with the same PAW files. A threshold shift is the vacuum step of a blank, which is the same stack with a layer of HfO₂, less this stack's.", "check_against_measurements": "This method missed its check: for six elements, differences between mean shifts were 0.32 V off, where 0.25 was allowed and predicting no change gives 0.44. That supports a large change's direction, and not its size. The other quantities are unchecked. No measured shift was compared for Hg.", "limits": "There is no silicon channel, gate metal or fixed charge, and the layer was put at the interface by hand. The potentials have no explicit long-range electrostatics. PET-MAD's energies favour large dipoles more than r²SCAN's do, so it probably exaggerates differences between layers. The slab's free faces can set its gap. The melt's height is fixed by an assumed volume for each oxide, which the added thickness mostly repeats.", "note": "This is one small glass. Its step scatters from glass to glass by 0.6 to 1.2 V, depending on the layer, so only the mean of many is a prediction. A state's shares are as the DFT code divides it among the atoms, and another division would give other shares.", "zero_of_the_shifts": "The blank only adds HfO₂ to HfO₂, which should shift nothing, yet its vacuum step lies 0.26 ± 0.05 V from that of the stack with no layer, for an unknown cause. So the zero of these shifts is unsure by about that much, and those from the blank were mostly more negative than the measured ones.", "r2SCAN": {"vacuum_step_hafnia_less_silica_eV": -0.729, "slab_gap_eV": 2.118, "highest_filled_state_shares": {"Si": 0.0, "O": 0.9, "Hf": 0.02, "Hg": 0.07, "Ta": 0.01}, "lowest_empty_state_shares": {"Si": 0.06, "O": 0.47, "Hf": 0.0, "Hg": 0.46, "Ta": 0.02}, "threshold_shift_V": -0.689, "largest_force_left_eV_per_angstrom": 0.114, "dopants": {"Hg": {"effective_coordination_number": 2.04, "oxygen_bond_angstrom": 2.028, "share_of_its_oxygens_on_Si": 0.62, "share_of_its_oxygens_on_Hf": 0.12}, "Ta": {"effective_coordination_number": 4.59, "oxygen_bond_angstrom": 1.904, "share_of_its_oxygens_on_Si": 0.24, "share_of_its_oxygens_on_Hf": 0.41}}, "Si_O_Si_bridges": 42, "oxygens_on_one_Si": 12, "O_O_bonds": 0}, "structure_from_the_learned_potentials": {"cell_angstrom": [10.5, 10.5, 29.0], "elements": "Si O O Si Si Si Si O O Si Si O Si O O O O O O Si O O Si O O O O Si O Si O Si O O O O O O Si O O O Si O Si O Si Si O Si O Si Si O O Si O O O O O O O Si O Si O O O O O O O O O Hf Hf Hf O O O Hf O Hf O Hf O Hf Hf Hf O O O Hf O O Hf Hf O O Hf Hf O O O Hf O O Hf O O Hf O O O O O Hf Hf O O Hf O O Hf O O Hf Hf O O O O O O O O O O O Hf O O O O O Hg Ta O O O O Ta O O Ta O O O Ta O Hg Hg O Hg O", "tags": "0001100000110101011101100110010111110111010011111000110111100100101010101212122222122221221121121121212111221112112121221122122221112112112111221111111111111111111111", "positions_angstrom": [[0.76, 0.581, 5.697], [4.452, 4.374, 7.863], [8.65, 3.185, 6.586], [1.922, 4.763, 11.563], [10.07, 5.216, 10.027], [4.683, 7.5, 6.396], [5.706, 1.906, 5.789], [0.191, 9.733, 6.404], [2.17, 0.05, 5.044], [8.631, 1.666, 5.997], [6.244, 6.896, 10.407], [4.664, 6.841, 10.064], [9.533, 9.768, 7.546], [5.708, 5.303, 16.383], [4.379, 6.017, 5.784], [7.432, 3.552, 17.88], [1.183, 1.844, 6.622], [1.752, 0.366, 10.583], [0.676, 4.241, 10.684], [8.259, 1.5, 11.663], [5.341, 3.475, 5.525], [5.757, 10.135, 9.096], [7.768, 4.666, 11.889], [3.704, 10.429, 7.299], [3.813, 7.754, 7.752], [4.432, 10.136, 11.318], [0.092, 6.721, 9.71], [9.352, 4.511, 7.19], [2.787, 3.875, 5.886], [5.214, 5.824, 14.957], [4.206, 8.718, 5.406], [8.861, 3.48, 17.001], [10.295, 9.92, 8.965], [8.092, 4.711, 13.474], [8.778, 1.555, 13.24], [7.026, 0.512, 11.29], [7.197, 1.58, 5.247], [6.474, 8.403, 11.04], [3.18, 4.375, 8.969], [6.515, 5.596, 11.364], [8.646, 0.603, 7.239], [3.241, 4.276, 10.639], [1.56, 3.396, 6.834], [2.054, 3.38, 8.379], [3.383, 7.194, 9.16], [1.704, 4.073, 13.038], [1.082, 7.555, 10.707], [3.295, 0.791, 10.931], [2.353, 8.181, 9.906], [7.62, 7.162, 7.545], [9.89, 1.242, 5.004], [4.726, 0.668, 8.33], [5.939, 9.915, 10.713], [3.141, 1.74, 12.2], [8.622, 8.436, 7.542], [0.241, 10.299, 10.466], [7.148, 6.799, 9.059], [3.91, 1.422, 9.527], [5.184, 4.683, 13.834], [9.582, 4.357, 8.786], [0.354, 4.46, 6.554], [0.282, 8.856, 11.296], [4.675, 0.869, 5.07], [4.265, 4.461, 6.238], [9.642, 0.924, 10.965], [3.661, 10.243, 5.674], [2.546, 5.857, 8.823], [8.454, 5.859, 6.961], [1.724, 6.406, 11.716], [5.608, 1.663, 7.406], [7.787, 3.068, 11.373], [6.298, 7.531, 6.658], [2.284, 5.192, 19.922], [6.538, 1.558, 23.994], [9.713, 4.829, 17.01], [5.099, 1.557, 22.468], [6.038, 1.604, 18.379], [10.355, 5.052, 22.464], [6.212, 10.306, 22.181], [8.982, 5.051, 23.932], [3.686, 6.812, 21.989], [10.35, 1.556, 22.465], [1.94, 5.086, 16.563], [5.097, 8.558, 22.474], [3.684, 10.31, 21.986], [7.685, 10.305, 23.566], [8.944, 3.297, 21.981], [3.44, 6.835, 19.881], [7.688, 6.804, 23.566], [7.688, 3.302, 23.564], [3.713, 6.589, 15.113], [2.29, 1.536, 20.12], [3.726, 8.562, 23.946], [0.818, 5.201, 18.38], [7.311, 6.742, 18.302], [8.938, 6.807, 21.982], [3.486, 10.374, 19.903], [8.557, 10.334, 19.899], [1.286, 8.557, 23.993], [10.082, 4.941, 20.155], [2.435, 6.807, 23.571], [8.661, 3.294, 19.909], [6.221, 3.305, 22.173], [10.038, 1.57, 20.378], [8.798, 2.776, 15.568], [3.341, 3.352, 19.858], [0.971, 3.304, 22.173], [6.543, 5.053, 23.994], [0.811, 1.432, 18.631], [6.948, 10.267, 18.613], [2.016, 6.993, 18.051], [2.437, 3.304, 23.567], [7.464, 1.711, 19.916], [10.08, 8.554, 20.424], [0.964, 6.806, 22.18], [4.851, 8.686, 20.239], [0.962, 10.308, 22.18], [8.674, 6.704, 19.851], [2.433, 10.308, 23.57], [8.978, 8.556, 23.936], [4.359, 0.271, 17.946], [6.197, 8.387, 18.649], [3.728, 1.557, 23.942], [3.693, 3.303, 21.985], [5.987, 5.127, 18.432], [6.213, 6.807, 22.183], [1.291, 5.054, 23.993], [10.349, 8.557, 22.466], [5.104, 5.054, 22.469], [10.099, 6.958, 18.442], [3.726, 1.631, 15.53], [9.997, 10.229, 18.503], [8.934, 10.307, 21.979], [4.796, 5.084, 20.294], [4.828, 1.478, 20.276], [6.538, 8.556, 23.996], [4.757, 3.323, 18.376], [6.63, 1.36, 16.467], [1.285, 1.56, 23.995], [7.624, 8.456, 20.133], [0.756, 8.61, 18.816], [1.424, 1.219, 16.611], [3.731, 5.055, 23.938], [8.978, 1.551, 23.939], [2.291, 8.52, 20.168], [4.749, 6.851, 18.384], [0.073, 2.781, 13.248], [5.706, 8.942, 14.911], [8.977, 5.45, 11.162], [2.063, 10.215, 18.403], [1.71, 3.295, 18.491], [2.014, 8.861, 16.284], [2.964, 0.131, 16.508], [4.018, 9.662, 15.043], [6.009, 7.145, 14.321], [2.121, 6.982, 15.995], [9.058, 10.387, 15.86], [6.793, 10.233, 14.115], [9.637, 2.593, 18.152], [7.938, 1.004, 15.174], [6.144, 8.751, 16.63], [2.884, 3.371, 16.055], [9.573, 5.787, 14.301], [0.63, 6.871, 14.92], [4.267, 3.076, 13.143], [7.49, 4.963, 20.028]]}, "structure_after_r2SCAN": {"cell_angstrom": [10.5, 10.5, 29.0], "elements": "Si O O Si Si Si Si O O Si Si O Si O O O O O O Si O O Si O O O O Si O Si O Si O O O O O O Si O O O Si O Si O Si Si O Si O Si Si O O Si O O O O O O O Si O Si O O O O O O O O O Hf Hf Hf O O O Hf O Hf O Hf O Hf Hf Hf O O O Hf O O Hf Hf O O Hf Hf O O O Hf O O Hf O O Hf O O O O O Hf Hf O O Hf O O Hf O O Hf Hf O O O O O O O O O O O Hf O O O O O Hg Ta O O O O Ta O O Ta O O O Ta O Hg Hg O Hg O", "tags": "0001100000110101011101100110010111110111010011111000110111100100101010101212122222122221221121121121212111221112112121221122122221112112112111221111111111111111111111", "positions_angstrom": [[0.76, 0.581, 5.697], [4.452, 4.374, 7.863], [8.65, 3.185, 6.586], [1.926, 4.725, 11.565], [10.09, 5.198, 10.031], [4.683, 7.5, 6.396], [5.706, 1.906, 5.789], [0.191, 9.733, 6.404], [2.17, 0.05, 5.044], [8.631, 1.666, 5.997], [6.257, 6.882, 10.397], [4.681, 6.81, 10.047], [9.533, 9.768, 7.546], [5.719, 5.258, 16.244], [4.379, 6.017, 5.784], [7.484, 3.52, 17.719], [1.183, 1.844, 6.622], [1.765, 0.322, 10.55], [0.685, 4.206, 10.677], [8.285, 1.487, 11.602], [5.341, 3.475, 5.525], [5.756, 10.119, 9.068], [7.786, 4.644, 11.865], [3.704, 10.429, 7.299], [3.813, 7.754, 7.752], [4.448, 10.097, 11.287], [0.124, 6.695, 9.707], [9.352, 4.511, 7.19], [2.787, 3.875, 5.886], [5.24, 5.799, 14.822], [4.206, 8.718, 5.406], [8.92, 3.429, 16.87], [10.308, 9.885, 8.95], [8.081, 4.662, 13.452], [8.817, 1.529, 13.17], [7.035, 0.514, 11.238], [7.197, 1.58, 5.247], [6.491, 8.393, 11.016], [3.182, 4.369, 8.971], [6.544, 5.574, 11.324], [8.646, 0.603, 7.239], [3.248, 4.26, 10.635], [1.56, 3.396, 6.834], [2.054, 3.38, 8.379], [3.396, 7.178, 9.159], [1.722, 4.024, 13.031], [1.102, 7.525, 10.717], [3.298, 0.74, 10.916], [2.375, 8.157, 9.924], [7.62, 7.162, 7.545], [9.89, 1.242, 5.004], [4.726, 0.668, 8.33], [5.958, 9.902, 10.683], [3.14, 1.67, 12.19], [8.622, 8.436, 7.542], [0.254, 10.262, 10.449], [7.159, 6.786, 9.05], [3.915, 1.41, 9.528], [5.168, 4.662, 13.696], [9.582, 4.357, 8.786], [0.354, 4.46, 6.554], [0.291, 8.827, 11.286], [4.675, 0.869, 5.07], [4.265, 4.461, 6.238], [9.654, 0.895, 10.907], [3.661, 10.243, 5.674], [2.552, 5.849, 8.815], [8.454, 5.859, 6.961], [1.732, 6.368, 11.721], [5.608, 1.663, 7.406], [7.822, 3.056, 11.323], [6.298, 7.531, 6.658], [2.323, 5.176, 19.77], [6.568, 1.51, 23.863], [9.775, 4.78, 16.858], [5.13, 1.509, 22.337], [6.096, 1.556, 18.258], [10.386, 5.004, 22.333], [6.242, 10.258, 22.05], [9.013, 5.003, 23.801], [3.717, 6.764, 21.858], [10.38, 1.508, 22.334], [2.034, 5.066, 16.457], [5.128, 8.51, 22.343], [3.715, 10.262, 21.854], [7.716, 10.257, 23.435], [8.975, 3.249, 21.85], [3.489, 6.808, 19.754], [7.718, 6.757, 23.435], [7.719, 3.254, 23.433], [3.758, 6.6, 14.97], [2.334, 1.48, 19.974], [3.757, 8.514, 23.815], [0.872, 5.172, 18.248], [7.356, 6.689, 18.165], [8.968, 6.759, 21.85], [3.53, 10.325, 19.772], [8.607, 10.289, 19.775], [1.316, 8.509, 23.862], [10.122, 4.886, 20.019], [2.466, 6.759, 23.439], [8.714, 3.252, 19.788], [6.251, 3.257, 22.042], [10.083, 1.522, 20.241], [8.919, 2.7, 15.441], [3.383, 3.312, 19.73], [1.002, 3.256, 22.042], [6.574, 5.005, 23.863], [0.862, 1.389, 18.492], [7.001, 10.224, 18.495], [2.049, 7.0, 17.882], [2.467, 3.257, 23.436], [7.508, 1.68, 19.782], [10.103, 8.527, 20.294], [0.995, 6.759, 22.049], [4.888, 8.638, 20.099], [0.993, 10.26, 22.048], [8.701, 6.646, 19.726], [2.463, 10.26, 23.439], [9.009, 8.509, 23.805], [4.427, 0.207, 17.814], [6.25, 8.345, 18.514], [3.758, 1.509, 23.811], [3.724, 3.255, 21.854], [6.023, 5.084, 18.292], [6.243, 6.76, 22.051], [1.322, 5.006, 23.862], [10.38, 8.51, 22.335], [5.135, 5.006, 22.338], [10.146, 6.909, 18.342], [3.821, 1.634, 15.431], [10.048, 10.191, 18.376], [8.965, 10.26, 21.848], [4.825, 5.038, 20.151], [4.868, 1.43, 20.138], [6.569, 8.508, 23.865], [4.798, 3.27, 18.245], [6.71, 1.304, 16.342], [1.316, 1.512, 23.864], [7.658, 8.402, 19.997], [0.788, 8.574, 18.704], [1.506, 1.2, 16.475], [3.762, 5.008, 23.807], [9.009, 1.504, 23.808], [2.321, 8.479, 20.047], [4.792, 6.812, 18.246], [0.055, 2.797, 13.262], [5.792, 8.885, 14.766], [9.011, 5.438, 11.178], [2.118, 10.153, 18.244], [1.752, 3.259, 18.372], [2.145, 8.852, 16.06], [3.043, 0.106, 16.375], [4.155, 9.706, 14.904], [6.08, 7.078, 14.174], [2.155, 6.966, 15.862], [9.142, 10.312, 15.779], [6.94, 10.133, 13.978], [9.685, 2.545, 18.021], [8.023, 0.916, 15.076], [6.251, 8.686, 16.477], [2.98, 3.365, 15.963], [9.553, 5.752, 14.291], [0.612, 6.855, 14.86], [4.274, 3.012, 13.104], [7.519, 4.903, 19.891]]}, "run_times": ["melt and quench of 2 cells with the learned potential PET-MAD, 64 runs (166 atoms): 2,967 to 5,848 s each on 4 vCPUs (AMD EPYC, Intel Xeon).", "r²SCAN relaxation, 120 runs (166 atoms): 178 to 1,209 s each on 16 vCPUs (AMD EPYC, Intel Xeon).", "HSE06 single point, 3 runs (166 atoms): 631 to 930 s each on 16 vCPUs (AMD EPYC, Intel Xeon)."]}